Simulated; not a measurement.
{"formula": "Hf2Ni6Al", "space_group": "P-3m1", "property": "orbital make-up of the electronic states", "method": {"name": "r²SCAN, with Löwdin's projections of the states", "program": "our DFT code", "known_error": "In our tests on 61 crystals, our DFT code and VASP agreed within 0.05 eV on a centre and 1 point on a share nine times in ten, but another choice of orbitals often changes a share by 10 to 60% of itself, and typically moves a centre by 0.1 eV, or by 0.3 for an early metal's d and 0.7 for a metal's p."}, "notes": ["Our DFT code projects the states on free atoms' orbitals, made orthogonal by Löwdin's method, and our own script averages over energy, so counts and shares are approximate.", "A shell's centre is the mean energy of the middle 80% of its filled states, over all its element's atoms, and its marks are the means around their 10% and 90% points. Its count includes its share of the bonds, so a formally empty shell has one too.", "Energies are from the Fermi level, and states are counted down to −12 eV, or −17 for Hf 5d and Al 3p. A shell may have gaps between its marks, so its centre is a mean and needn't be a level. Weight in a distant band can pull a mark far out, and the centre too.", "Densities of states are of both spins, and are converged to about 5%, except beside narrow peaks and in dips. Those at the Fermi level are averaged over about 0.1 eV, so beside a steep edge they take in its tail.", "The rest of the states lies in shells that aren't named, such as most elements' outer s, or in no orbital, as between the atoms. Most metals' empty p shells aren't projected on, so their neighbours' counts and shares take in part of that weight.", "These states are calculated without spin–orbit coupling, which would split Hf 5d."], "values": {"filled_shells": {"Hf 5d": {"electrons_per_atom": 3.1, "centre_eV": -2.89, "lower_mark_eV": -5.3, "upper_mark_eV": -0.7}, "Ni 3d": {"electrons_per_atom": 8.8, "centre_eV": -2.2, "lower_mark_eV": -3.7, "upper_mark_eV": -0.8}, "Al 3p": {"electrons_per_atom": 2.5, "centre_eV": -3.86, "lower_mark_eV": -6.3, "upper_mark_eV": -1.2}}, "states_at_the_fermi_level_per_eV_per_atom": 0.43, "mean_states_per_eV_per_atom_in_ranges_from_the_fermi_level": {"−1.5 to 0 eV": 1.35, "−0.3 to 0 eV": 0.49, "0 to 0.3 eV": 0.47, "0 to 1.5 eV": 0.62}, "shares_at_the_fermi_level_percent": {"Ni 3d": 50, "Hf 5d": 25, "Al 3p": 6, "the rest": 20}, "states_at_the_fermi_level_per_eV_per_atom_of_its_element": {"Hf 5d": 0.48, "Ni 3d": 0.32, "Al 3p": 0.22}}, "structure": {"cell": {"a": 5.023, "c": 5.386}, "sites": [["Hf", "2d", "1/3", "2/3", 0.1596], ["Ni", "6i", 0.1754, 0.8246, 0.6724], ["Al", "1a", 0, 0, 0]], "relaxed_in": "r²SCAN", "starting_structure": "a calculated one from the Alexandria database"}, "ground_state": {"method": "r²SCAN", "program": "our DFT code", "energy_above_hull_meV_per_atom": 94, "magnetic_order": "none"}, "notes_on_the_results": {"notes": ["Within 1.5 eV of the Fermi level the density of states, per eV and atom and averaged over about 0.1 eV, is highest (2.29) at the lower end of that range. Within 1.5 eV of the Fermi level it is lowest (0.42) at −0.05 eV."]}, "run_times": {"this_property": ["Our DFT code, r²SCAN single point with density of states (9 atoms, 448 k-points, 2,700-point k-mesh for the density of states): 39 s on 16 vCPUs (Intel Xeon)."]}}